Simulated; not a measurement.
{"formula": "W3MnB4", "space_group": "Pmm2", "property": "Bader charges", "method": {"name": "r²SCAN, with Bader's analysis of the density", "program": "our DFT code", "known_error": "In our tests on over 100 crystals, our DFT code's and VASP's mean charges of an element differed by 0.01 e in the median, and by about 0.3 e at most, in perchlorates, where our DFT code's match a calculation with all the electrons."}, "notes": ["Sites are numbered by element in the order of the structure's list, and are given only where an element's atoms differ by 0.05 e or more.", "A Bader charge is not an oxidation state: in a salt it's usually smaller, and in an alloy it also counts how the atoms share the space.", "Our own script averages the atoms' charges, and gives any maximum of the density on a bond between two like atoms of a non-metal or metalloid to those atoms.", "Electrons between the atoms, as in an electride, count as an atom's unless the density has a maximum there.", "The values leave out spin–orbit coupling.", "The remaining notes are on the crystal's structure and ground state.", "r²SCAN can give a metal moments that are too large, or that the real one lacks, and can choose the wrong order."], "structure": {"cell": {"a": 3.068, "b": 3.138, "c": 8.272}, "sites": [["W", "1a", 0, 0, 0], ["W", "1b", 0, 0.5, 0.4893], ["W", "1c", 0.5, 0, 0.7022], ["Mn", "1d", 0.5, 0.5, 0.2102], ["B", "1a", 0, 0, 0.2773], ["B", "1b", 0, 0.5, 0.7913], ["B", "1c", 0.5, 0, 0.4005], ["B", "1d", 0.5, 0.5, 0.9181]], "relaxed_in": "r²SCAN", "starting_structure": "a calculated one from the Materials Project"}, "values": {"mean_charges_e": {"W": 0.81, "Mn": 0.75, "B": -0.8}, "charges_of_unlike_sites_e": {"B1": -0.71, "B2": -0.81, "B3": -0.84, "B4": -0.82}, "mean_basin_volumes_Å3": {"W": 12.8, "Mn": 9.1, "B": 8.0}}, "ground_state": {"method": "r²SCAN", "program": "our DFT code", "energy_above_hull_meV_per_atom": 5, "magnetic_order": "ferromagnetic"}, "run_times": {"this_property": ["Our DFT code, r²SCAN single point with Bader charges (8 atoms, 1,024 k-points, spin-polarised): 53 s on 16 vCPUs (AMD EPYC)."]}}